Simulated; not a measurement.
{"formula": "Rb2ThMo3O12", "space_group": "C2/c", "property": "elastic stiffness", "method": {"name": "r²SCAN, from the stresses under strains of about 1% with the atoms relaxed, at 0 K", "program": "dft", "known_error": "In our tests of r²SCAN on semiconductors and insulators without moments, the bulk modulus was typically 6% from the measured one (167 crystals), and the shear modulus 4%, mostly too high (57)."}, "notes": ["The constants are the independent ones, in Voigt's notation, with x along a and y in the plane of a and b.", "The first three moduli are a polycrystal's, as Hill's means of Reuss's and Voigt's bounds, and they give the sound speeds and the Debye temperature. The hydrostatic bulk modulus is a single crystal's, in the limit of zero pressure. The minimum conductivity is Cahill's estimate of what vibrations alone would carry in the same solid fully disordered, at high temperature, and isn't the crystal's.", "An elastically stable crystal can still have unstable vibrations.", "The values leave out spin–orbit coupling.", "The remaining notes are on the crystal's structure and ground state.", "In a wide-gap oxide of Ti, V, Nb, Ta, Mo or W, the gap in r²SCAN is typically 0 to 15% below the measured edge of absorption, by our tests."], "structure": {"cell": {"a": 18.274, "b": 12.514, "c": 5.38, "beta": 104.75}, "sites": [["Rb", "8f", 0.1676, 0.122, 0.4299], ["Th", "4e", 0, 0.3754, 0.25], ["Mo", "4e", 0, 0.8476, 0.25], ["Mo", "8f", 0.1518, 0.3958, 0.8938], ["O", "8f", 0.0392, 0.2338, 0.5345], ["O", "8f", 0.0713, 0.4603, 0.6476], ["O", "8f", 0.0723, 0.072, 0.9211], ["O", "8f", 0.1056, 0.3203, 0.0951], ["O", "8f", 0.2017, 0.3071, 0.7581], ["O", "8f", 0.2148, 0.4777, 0.1068]], "relaxed_in": "r²SCAN", "starting_structure": "a measured one from the Crystallography Open Database"}, "values": {"bulk_modulus_GPa": 34.3, "shear_modulus_GPa": 19.0, "young_modulus_GPa": 48.0, "poisson_ratio": 0.27, "elastically_stable": true, "elastic_constants_GPa": {"C11": 71.6, "C12": 27.7, "C13": 21.8, "C22": 43.2, "C23": 16.8, "C33": 72.0, "C44": 22.6, "C55": 16.4, "C66": 20.2, "C15": -7.9, "C25": -1.1, "C35": 2.0, "C46": -2.0}, "density_g_per_cm3": 4.93, "hydrostatic_bulk_modulus_GPa": 33.1, "bulk_modulus_bounds_GPa": [33.1, 35.5], "shear_modulus_bounds_GPa": [18.0, 19.9], "universal_anisotropy_index": 0.58, "bulk_over_shear_modulus": 1.81, "young_moduli_along_x_y_z_GPa": [48.4, 31.3, 62.2], "linear_compressibilities_along_x_y_z_per_TPa": [5.31, 16.6, 8.34], "longitudinal_sound_speed_km_per_s": 3.48, "transverse_sound_speed_km_per_s": 1.96, "mean_sound_speed_km_per_s": 2.18, "debye_temperature_K": 255, "minimum_lattice_thermal_conductivity_W_per_m_K": 0.63}, "measured": ["Measured on Rb2Th(MoO4)3 (monoclinic): density 4.99 g/cm³ (single crystal)."], "ground_state": {"method": "r²SCAN", "program": "dft", "energy_above_hull_meV_per_atom": 0, "magnetic_order": "none"}, "run_times": {"this_property": ["r²SCAN relaxation in a fixed cell for the elastic constants, 9 runs (36 atoms, 36 k-points): from 19 s (4 steps) to 65 s (7 steps) on 16 vCPUs (AMD EPYC), summing to 6.6 min."]}}